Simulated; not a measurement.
{"formula": "Sm2CuO4", "space_group": "I4/mmm", "property": "band gap", "method": {"name": "HSE06, without phonons or spin–orbit coupling", "program": "our DFT code", "known_error": "In our tests on nine magnetic oxides of copper, HSE06's gap was always wider than the measured one, by 1.4 eV on average."}, "notes": ["Whether the gap is direct is judged in the zone of the magnetic cell, which is twice as large as the crystal's primitive cell and folds its bands.", "Real 4f levels can lie within the gap, and absorb light below it.", "The remaining notes are on the crystal's structure and ground state.", "Sm is calculated as trivalent, with its 4f electrons held in the core, so their moment and levels are left out. Its PAW file is pslibrary's, regenerated with an added f projector that was set by agreement with VASP.", "r²SCAN can choose the wrong magnetic order, or give one to a crystal that really has none."], "structure": {"cell": {"a": 3.906, "c": 12.004}, "sites": [["Sm", "4e", 0, 0, 0.3504], ["Cu", "2a", 0, 0, 0], ["O", "4c", 0, 0.5, 0], ["O", "4d", 0, 0.5, 0.25]], "relaxed_in": "r²SCAN", "starting_structure": "a calculated one from the Materials Project"}, "values": {"band_gap_eV": 2.44, "gap_type": "indirect", "least_direct_gap_eV": 2.96, "sizes_of_the_largest_moments_within_atomic_spheres_μB": {"Cu": 0.66}}, "measured": ["Measured: optical gap 1.2 eV."], "ground_state": {"method": "r²SCAN", "program": "our DFT code", "energy_above_hull_meV_per_atom": 0, "band_gap_eV": 0.29, "magnetic_order_without_4f_moments": "antiferromagnetic"}, "run_times": {"this_property": ["Our DFT code, HSE06 single point with band energies, 3 runs (14 atoms, 36 k-points, spin-polarised): from 3.8 min (bands at 8 k-points) to 7.2 min (bands at 15 k-points) on 16 vCPUs (AMD EPYC), summing to 17 min."]}}